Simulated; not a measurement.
{"material": "R-3 Mo₃Te₄(10-11) on Pbcn Mo₂C(010)", "family": "joints between two conductors", "design": {"substrate": "Mo2C", "film": "Mo3Te4", "fit": 1}, "method": "One abrupt interface between two stoichiometric slabs in vacuum, at 0 K, with the film strained to the substrate. Indices are on the axes of each space group's standard setting. Each crystal was relaxed beforehand in r²SCAN+rVV10 in VASP. The learned potential PET-MAD ranked its faces and endings, and with D3 chose the arrangement, and but for magnetic metals and some other magnets set the film's thinning and inner displacements and each slab's far face, which DFT holds as they are. r²SCAN+rVV10 in our DFT code (PAW, 480 eV, dipole correction) relaxed up to 6 Å on each side of the interface, and the same atoms of each slab alone, for up to three pairs of endings. The values are those of the pair with the highest work of separation less the cost of its two cuts, which is the potential's less what the bare slabs gain in DFT.", "check_against_measurements": {"summary": "The works were compared with published values for 30 pairs. The 6 pairs of solid elements, whose values rest on estimated surface energies, were 0.27 J/m² off (root mean square), but the 24 of a metal on a carbide, nitride or boride, mostly measured as liquid drops and then raised by 28% (the median by which the solid metals' calculated surface energies exceed their liquids' measured surface tensions), were 1.3 J/m² too high on average, and their differences hardly beat predicting none (1.15 against 1.26 J/m²). The work functions of 41 faces, nearly all of elements, were 0.31 eV off, and 0.11 eV too low on average. Works between other compounds, and the distance, are unchecked. About a fifth of the library was added after this comparison: most of its magnets, ordered alloys and semimetals, every crystal of over 24 atoms, and those with Pr, Nd or a noble gas.", "properties": {"work of separation": {"bar": "missed, with an error in a change of 1.18 J/m², against a bar of 0.45 and 1.44 for predicting no change", "least_change_taken_as_resolved": "1.45 J/m²"}, "contact potential": {"bar": "missed, with an error in a change of 0.41 eV, against a bar of 0.30 and 0.82 for predicting no change", "least_change_taken_as_resolved": "0.45 eV"}}}, "warnings": ["Nothing tests how far the two crystals would react in time, or whether this interface could be grown. Other faces, endings or oxygen contents can give very different values."], "substrate": {"formula": "Mo2C", "space_group": "Pbcn", "lattice_lengths_A": [4.721, 6.046, 5.207], "face": "(010)", "cells_in_the_ending": 1, "outer_planes_before_relaxing": "Mo₂C, Mo₂C at 1.5 Å", "on_the_relaxed_bare_face": "each element's outermost atom lies at a depth of 0.0 Å for C and 0.2 Å for Mo", "bare_work_function_eV": 4.41}, "film": {"formula": "Mo3Te4", "space_group": "R-3", "lattice_lengths_A": [10.278, 10.278, 11.773], "face": "(10-11)", "cells_in_the_ending": 1, "outer_planes_before_relaxing": "Te, MoTe at 0.8 Å, Te at 1.0 Å, MoTe at 2.0 Å", "on_the_relaxed_bare_face": "each element's outermost atom lies at a depth of 0.0 Å for Te and 1.0 Å for Mo", "note": "The lattice lengths are the unstrained crystal's, and the bare levels the strained film's.", "bare_work_function_eV": 5.02}, "fit": "1 cell of Mo₃Te₄(10-11) on 2 of Mo₂C(010), with [01-1-1] along [10-1], in 49.2 Å² and 76 atoms; the film is strained by +1.3% and −4.0% in the plane and +0.8% along its normal", "values": {"work_of_separation_J_per_m2": 2.2, "shortest_distance_across_A": 2.73, "contact_potential_eV": 0.61}, "standard_errors": {"work_of_separation_J_per_m2": 0.14, "contact_potential_eV": 0.11, "shortest_distance_across_A": 0.2}, "definitions": {"work_of_separation_J_per_m2": "The energy to part the interface into two relaxed slabs, with the film still strained.", "shortest_distance_across_A": "The shortest distance between an atom of the substrate and one of the film.", "contact_potential_eV": "The film's work function less the substrate's, on the bare faces that join.", "standard_errors": "Rough allowances for tied endings, a field in a slab, charge in r²SCAN's bands or a semimetal's gap on the k-mesh. They aren't statistical, and leave out the method's own error."}, "search": ["the learned potential PET-MAD, with D3's dispersion, relaxed 32 placings of 2 pairs of endings, and has a work of separation of 2.14 J/m² for this one", "Mo₂C ends, before relaxing and in one cell of its face, in Mo₂C, Mo₂C at 1.5 Å", "Mo₃Te₄ ends, before relaxing and in one cell of its face, in Te, MoTe at 0.8 Å, Te at 1.0 Å, MoTe at 2.0 Å"], "other_endings": ["in the same DFT with Mo₂C ending in another arrangement of the same planes, which ranks 0.25 J/m² behind: contact potential +0.83 eV and work of separation 1.92 J/m², with a bare work function of 4.19 eV for Mo₂C and Mo–C nearest across (its joined cell's furthest atom, of Te, moved 0.43 Å)", "another pair of endings ties with the first, in this ranking or in the potential's alone, so its values could have come first"], "bonding": "shortest distance across 2.73 Å (Te–Mo, the film's atom first); contacts within 1.17 times their covalent radii and 0.7 Å of both atoms' shortest: Te–Mo 12.2 per nm² at 2.73–3.10 Å, Mo–Mo 4.1 per nm² at 2.82–3.15 Å", "structure": {"cell_A": [[4.721, 5.207, 0.0], [-4.721, 5.207, 0.0], [0.0, 0.0, 38.4]], "symbols": "Mo Mo C C Mo Mo Mo Mo C C Mo Mo Mo Mo C C Mo Mo Mo Mo C C Mo Mo Mo Mo C C Mo Mo Mo Mo C C Mo Mo Mo Mo C C Mo Mo Mo Mo C C Mo Mo Te Te Mo Te Te Mo Mo Mo Mo Te Te Mo Te Te Te Te Mo Te Te Mo Mo Mo Mo Te Te Mo Te Te", "substrate_atoms": 48, "positions_from_the_learned_potential_A": [[1.39, 4.79, 7.05], [-1.38, 8.23, 7.05], [-2.36, 6.51, 6.83], [0.0, 3.91, 8.36], [1.21, 2.19, 8.43], [-1.21, 5.62, 8.43], [-1.2, 8.22, 9.88], [1.2, 4.8, 9.88], [-0.0, 1.3, 9.91], [2.36, 3.9, 11.42], [-1.15, 5.62, 11.43], [1.15, 2.19, 11.43], [1.16, 4.8, 12.89], [-1.16, 8.22, 12.9], [-2.35, 6.51, 12.9], [-0.02, 3.91, 14.38], [1.2, 2.19, 14.44], [-1.21, 5.65, 14.48], [-1.21, 8.23, 15.82], [1.19, 4.8, 15.83], [0.0, 1.29, 15.99], [2.32, 3.88, 17.31], [-1.35, 5.68, 17.42], [1.28, 2.2, 17.39], [-3.33, 4.79, 7.05], [-1.38, 3.02, 7.05], [2.36, 6.51, 6.83], [0.0, 9.11, 8.36], [1.21, 7.4, 8.43], [3.51, 5.62, 8.43], [-1.2, 3.01, 9.88], [-3.53, 4.8, 9.88], [-0.0, 6.51, 9.91], [-2.36, 3.9, 11.42], [3.57, 5.62, 11.43], [1.15, 7.4, 11.43], [-3.56, 4.8, 12.9], [-1.16, 3.0, 12.89], [2.36, 6.51, 12.91], [0.01, 9.11, 14.39], [1.22, 7.39, 14.47], [3.51, 5.62, 14.46], [-1.19, 3.01, 15.86], [-3.49, 4.81, 15.82], [0.0, 6.52, 16.05], [-2.28, 3.96, 17.33], [3.44, 5.57, 17.37], [1.35, 7.44, 17.36], [-1.58, 2.52, 31.57], [-2.86, 5.96, 30.87], [3.96, 5.35, 30.57], [1.29, 4.66, 30.61], [-0.25, 8.01, 29.76], [0.13, 2.32, 29.39], [2.24, 6.88, 29.11], [-3.93, 5.13, 28.48], [2.87, 4.46, 28.26], [-1.44, 3.98, 27.9], [1.71, 2.14, 27.07], [-0.93, 1.43, 26.97], [1.15, 5.98, 26.77], [-0.11, 9.33, 26.1], [-1.2, 2.62, 24.41], [-2.45, 5.92, 23.76], [4.34, 5.3, 23.54], [1.69, 4.63, 23.45], [0.17, 7.95, 22.71], [0.56, 2.26, 22.29], [2.68, 6.82, 22.02], [-3.52, 5.01, 21.42], [3.3, 4.34, 21.22], [-0.99, 3.86, 20.69], [-2.38, 7.11, 19.93], [-0.38, 1.34, 19.9], [1.61, 5.88, 19.64], [0.21, 9.18, 19.13]], "relaxed_positions_A": [[1.39, 4.79, 7.05], [-1.38, 8.23, 7.05], [-2.36, 6.51, 6.83], [0.0, 3.91, 8.36], [1.21, 2.19, 8.43], [-1.21, 5.62, 8.43], [-1.2, 8.22, 9.88], [1.2, 4.8, 9.88], [-0.0, 1.3, 9.91], [2.36, 3.9, 11.42], [-1.15, 5.62, 11.43], [1.15, 2.19, 11.43], [1.18, 4.79, 12.93], [-1.17, 8.23, 12.93], [-2.35, 6.51, 12.9], [-0.02, 3.91, 14.39], [1.17, 2.16, 14.42], [-1.19, 5.67, 14.46], [-1.17, 8.24, 15.89], [1.15, 4.77, 15.9], [-0.01, 1.29, 15.99], [2.31, 3.87, 17.37], [-1.35, 5.68, 17.42], [1.29, 2.17, 17.39], [-3.33, 4.79, 7.05], [-1.38, 3.02, 7.05], [2.36, 6.51, 6.83], [0.0, 9.11, 8.36], [1.21, 7.4, 8.43], [3.51, 5.62, 8.43], [-1.2, 3.01, 9.88], [-3.53, 4.8, 9.88], [-0.0, 6.51, 9.91], [-2.36, 3.9, 11.42], [3.57, 5.62, 11.43], [1.15, 7.4, 11.43], [-3.54, 4.79, 12.92], [-1.18, 3.02, 12.92], [2.36, 6.51, 12.9], [0.01, 9.11, 14.4], [1.21, 7.39, 14.45], [3.51, 5.62, 14.45], [-1.16, 3.02, 15.91], [-3.51, 4.81, 15.85], [0.02, 6.52, 16.05], [-2.3, 3.96, 17.4], [3.44, 5.59, 17.39], [1.37, 7.44, 17.37], [-1.56, 2.46, 31.63], [-2.84, 5.9, 30.93], [3.98, 5.29, 30.63], [1.31, 4.6, 30.67], [-0.23, 7.95, 29.82], [0.15, 2.26, 29.45], [2.27, 6.82, 29.17], [-3.9, 5.07, 28.54], [2.89, 4.4, 28.32], [-1.41, 3.91, 27.97], [1.73, 2.08, 27.14], [-0.91, 1.37, 27.03], [1.17, 5.92, 26.83], [-0.09, 9.27, 26.16], [-1.18, 2.56, 24.47], [-2.45, 5.84, 23.79], [4.33, 5.26, 23.6], [1.69, 4.58, 23.48], [0.16, 7.91, 22.77], [0.55, 2.19, 22.31], [2.66, 6.79, 22.05], [-3.53, 4.96, 21.44], [3.31, 4.3, 21.24], [-1.01, 3.81, 20.72], [-2.42, 7.07, 19.97], [-0.4, 1.3, 19.91], [1.58, 5.88, 19.69], [0.18, 9.16, 19.13]], "largest_force_eV_per_A": 0.016}, "run_times": ["structure search with the learned potential PET-MAD and D3 (76 atoms): 164 s on 16 vCPUs (AMD EPYC).", "r²SCAN+rVV10 relaxation of a slab in our DFT code, 5 runs (28 to 76 atoms): 36 to 157 s each on 16 vCPUs (AMD EPYC, Intel Xeon).", "r²SCAN+rVV10 single point of a slab in our DFT code, 5 runs (28 to 76 atoms): 38 to 382 s each on 16 vCPUs (AMD EPYC, Intel Xeon)."]}